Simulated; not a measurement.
{"conductor": "TaN (WC type)", "space_group": "P-6m2 (187)", "shape": "a free-standing wire along [0001]", "atoms_in_the_bare_cut's_repeat": "Ta27N27", "nominal_diameter_nm_at_r²SCAN's_lattice": 1.6, "series": ["The wires of TaN (WC type) along [0001]"], "about": "The ballistic conductance counts the channels that are open along the current, with the atoms at rest. It's the most that this perfect periodic structure could pass, with ideal contacts, and isn't a resistivity: a real line conducts far less once it's longer than a mean free path, and roughness can scatter its surface's states most.", "method": "Plane-wave PAW DFT in VASP, in r²SCAN, PBEsol and RPBE, at 450 eV, with the datasets N and Ta_pv, about 11 Å of vacuum and no dipole correction. The structure is r²SCAN's, and in PBEsol and RPBE it's scaled evenly to that method's own bulk volume, without being relaxed again. The self-consistent run, which gives the work function, has a Gaussian smearing of 0.06 eV, and k-points that span 60 Å or more. In its fixed potential we took the bands and their slopes at 28 k-points in r²SCAN. Our own script then continued each level linearly across its cell of that mesh, found the chemical potential at 300 K, and averaged the number of open channels over the electrons' energies. The bulk's values are calculated likewise, along the same direction. The nominal diameter and cross-section are those of a cylinder that holds the conductor's atoms at the bulk's mean volume for an atom. The excess energy is at 0 K, over as much of the bulk crystal as its atoms make. 1 fΩ m² is 10⁻¹⁵ Ω m², and one quantum is 77.5 µS.", "structure_found_by": "Of the round cuts of about this diameter through the crystal, we took the one that breaks the fewest bonds for its girth and keeps near the formula, by a count of bonds and not by DFT. It keeps r²SCAN's bulk lattice along its axis, in the shortest repeat. PBEsol relaxed all its atoms, both as cut and from a shaken start with no symmetry. The shaken one ended no lower, to within 14 meV, so r²SCAN then relaxed the other. Longer repeats and other packings weren't searched, so it needn't be the lowest form, and a real wire might reconstruct or break up. r²SCAN's relaxation has 0.1 eV of smearing, and k-points that span 40 Å or more. With those it also tried a start with parallel moments and one with mixed signs, and larger moments where a start didn't settle. The cell is 0.443 eV lower with moments, so it was relaxed again with them, and the other methods start from those. Each method's final run also started from larger moments, whose state is taken, with no further relaxation, if it's over 3 meV lower. A gain of under 30 meV must also pass 3 meV on denser k-points, unless the first start too reaches that state there. Another magnetic order may be lower still.", "tests": "Our sums gave free electrons' exact conductance within 1% in one, two and three dimensions, but they can miscount at a node or a small gap, usually upwards, unless the mesh there is very fine. Several metals' bulk conductances are within about 1% of those that a second code, our DFT code, gave by another method, and CoSi's and CuAl2's within 3%. A finer mesh moved most tested bulks' by at most about 1%. In six wires, of Cu, Ru, Mo, NiAl, CoSi and NbAs, a cutoff of 600 eV, 5 Å more vacuum or denser k-points in the self-consistent run moved r²SCAN's conductance by at most 1.3%, its excess energy by 0.2% and its work function by 0.09 eV (2%). Two other settings matter more. ", "lab_check": "The conductance hasn't been checked against measurements. The work functions missed our check, on 24 clean faces of ten elements, in films of 1.5 nm or more, against Derry, Kern and Worth's recommended values (as arXiv:1902.07811 quotes them). On average r²SCAN's were 0.28 eV (5.9%) off, PBEsol's 0.20 eV (4.2%) and RPBE's 0.41 eV (8.7%), mostly too low, where our mark was 5%. Their changes between faces were 38 to 43% off, against a mark of 35%, though about 89% had the right sign.", "doubts": ["Some of these results are doubtful; see the notes after them."], "results": {"r²SCAN": {"ballistic_conductance_along": {"[0001]": {"in_quanta_of_2e2_over_h": 7.3, "per_area_of_the_cross_section_per_fOhm_m2": 0.28, "the_bulk's_per_fOhm_m2": 0.0236, "over_the_bulk's": 11.9, "percent_in_the_up_spin": 72, "conductivity_over_the_bulk's_if_all_states_had_one_lifetime": 14.3}}, "density_of_states_at_the_chemical_potential_per_eV_and_atom_of_the_conductor": 0.169, "the_bulk's_density_of_states": 0.0277, "work_function_eV": 4.59, "excess_energy_eV_per_atom": 0.479, "excess_energy_per_nominal_surface_J_m2": 2.85, "moments_in_the_atoms'_spheres_muB": {"least": -0.52, "most": 0.41, "sum": 0.78}}, "PBEsol": {"lengths_scaled_by": 0.9952, "ballistic_conductance_along": {"[0001]": {"in_quanta_of_2e2_over_h": 12.2, "per_area_of_the_cross_section_per_fOhm_m2": 0.474, "the_bulk's_per_fOhm_m2": 0.032, "over_the_bulk's": 14.8, "percent_in_the_up_spin": 55, "conductivity_over_the_bulk's_if_all_states_had_one_lifetime": 13.2}}, "density_of_states_at_the_chemical_potential_per_eV_and_atom_of_the_conductor": 0.462, "the_bulk's_density_of_states": 0.0345, "work_function_eV": 4.7, "excess_energy_eV_per_atom": 0.494, "excess_energy_per_nominal_surface_J_m2": 2.97, "moments_in_the_atoms'_spheres_muB": {"least": -0.16, "most": 0.26, "sum": 1.32}, "another_state_of_the_spins": {"from": "a start from the relaxation's moments, so the values above are from larger starting moments", "the_cell's_energy_over_the_state_above_eV": 0.017, "moments_muB": "none", "check": "With k-points that span 150 Å that start too ended in the lower state, to judge by its moments, so the lower state is taken.", "conductance_per_area_per_fOhm_m2": {"[0001]": 0.603}}}, "RPBE": {"lengths_scaled_by": 1.0087, "ballistic_conductance_along": {"[0001]": {"in_quanta_of_2e2_over_h": 8.69, "per_area_of_the_cross_section_per_fOhm_m2": 0.328, "the_bulk's_per_fOhm_m2": 0.028, "over_the_bulk's": 11.7, "percent_in_the_up_spin": 60, "conductivity_over_the_bulk's_if_all_states_had_one_lifetime": 12.2}}, "density_of_states_at_the_chemical_potential_per_eV_and_atom_of_the_conductor": 0.324, "the_bulk's_density_of_states": 0.034, "work_function_eV": 4.43, "excess_energy_eV_per_atom": 0.407, "excess_energy_per_nominal_surface_J_m2": 2.38, "moments_in_the_atoms'_spheres_muB": {"least": -0.35, "most": 0.38, "sum": 1.38}}, "PBEsol+SOC": {"no_result": "It's magnetic in PBEsol, and we added spin–orbit coupling only where there are no moments."}}, "agreement_on_the_conductance_per_area": {"[0001]": {"range_across_methods_as_percent_of_their_mean": 54, "it_is": "above the bulk's in every method"}}, "inside_the_wire": {"about": "In r²SCAN. The shares of the conductance along [0001] weigh each state by its projections on the atoms' spheres, which favour d orbitals.", "a_bond_joins_atoms_of_the_ideal_cut_within_A": 2.67, "percent_of_the_bulk's_bonds_lost": 11, "mean_change_in_a_bond's_length_percent": -1.2, "widest_distance_across_between_nuclei_A": 14.5, "percent_of_atoms_that_lost_a_bond": 33, "percent_of_the_conductance_on_those": 68}, "structure_in_r²SCAN": {"repeat_A": [[2.8862, 0.0, 0.0]], "currents'_directions": {"[0001]": [1.0, 0.0, 0.0]}, "atoms_A": [["Ta", 0.0, 4.993, 10.331], ["N", 1.443, 6.45, 9.483], ["N", 1.443, 4.987, 12.016], ["Ta", 0.0, 7.906, 10.331], ["Ta", 0.0, 6.45, 12.853], ["N", 1.443, 7.912, 12.016], ["Ta", 0.0, 6.45, 7.782], ["N", 1.443, 3.537, 9.49], ["Ta", 0.0, 3.515, 12.866], ["N", 1.443, 9.363, 9.49], ["N", 1.443, 6.45, 14.535], ["Ta", 0.0, 9.385, 12.866], ["Ta", 0.0, 3.53, 7.802], ["N", 1.443, 4.994, 6.944], ["Ta", 0.0, 2.071, 10.328], ["N", 1.443, 7.906, 6.944], ["N", 1.443, 2.06, 12.025], ["Ta", 0.0, 9.37, 7.802], ["N", 1.443, 3.516, 14.546], ["Ta", 0.0, 10.829, 10.328], ["Ta", 0.0, 4.992, 15.386], ["N", 1.443, 10.839, 12.025], ["N", 1.443, 9.384, 14.546], ["Ta", 0.0, 7.908, 15.386], ["Ta", 0.0, 5.018, 5.209], ["N", 1.443, 2.061, 6.971], ["Ta", 0.0, 7.883, 5.209], ["N", 1.443, 0.618, 9.471], ["Ta", 0.0, 0.569, 12.913], ["N", 1.443, 10.839, 6.971], ["Ta", 0.0, 2.002, 15.394], ["N", 1.443, 12.282, 9.471], ["N", 1.443, 6.45, 4.576], ["Ta", 0.0, 0.591, 7.789], ["N", 1.443, 5.007, 17.073], ["Ta", 0.0, 12.331, 12.913], ["N", 1.443, 7.893, 17.072], ["Ta", 0.0, 10.898, 15.394], ["N", 1.443, 0.738, 14.47], ["Ta", 0.0, 12.309, 7.789], ["Ta", 0.0, 2.185, 5.31], ["N", 1.443, 3.499, 4.6], ["N", 1.443, 9.402, 4.6], ["Ta", 0.0, -0.759, 10.409], ["Ta", 0.0, 10.715, 5.31], ["N", 1.443, -0.717, 11.901], ["Ta", 0.0, 6.45, 17.937], ["N", 1.443, 12.162, 14.47], ["N", 1.443, 2.234, 17.014], ["Ta", 0.0, 13.659, 10.409], ["Ta", 0.0, 3.506, 17.796], ["N", 1.443, 13.617, 11.901], ["N", 1.443, 10.666, 17.014], ["Ta", 0.0, 9.394, 17.796]], "their_moments_muB": [-0.02, 0.0, 0.0, -0.02, -0.02, 0.0, -0.02, 0.0, -0.02, 0.0, 0.0, -0.02, -0.01, 0.0, -0.01, 0.0, 0.0, -0.01, 0.0, -0.01, -0.01, 0.0, 0.0, -0.01, 0.01, 0.0, 0.01, 0.0, 0.01, 0.0, 0.01, 0.0, 0.0, -0.54, 0.0, 0.01, 0.0, 0.01, 0.0, -0.53, 0.4, 0.0, 0.0, 0.4, 0.4, 0.0, -0.54, 0.0, 0.0, 0.4, 0.4, 0.0, 0.0, 0.4]}, "notes_on_the_results": {"doubts": ["A start with moments didn't settle or gave no result, so a lower magnetic state may be missed.", "It has moments in r²SCAN, unlike the bulk in these runs. r²SCAN tends to overestimate a metal's moments, so they may be too large or spurious.", "In PBEsol two starts ended in different states of the spins. "]}, "run_times": ["r²SCAN relaxation of a bulk crystal, in VASP, 2 runs (2 atoms): 12 to 44 s each on 16 vCPUs (AMD EPYC, Intel Xeon).", "r²SCAN bands of a bulk crystal, in VASP (2 atoms): 494 s on 16 vCPUs (AMD EPYC).", "PBEsol relaxation of a bulk crystal, in VASP, 2 runs (2 atoms): 13 to 15 s each on 16 vCPUs (Intel Xeon).", "PBEsol bands of a bulk crystal, in VASP (2 atoms): 133 s on 16 vCPUs (Intel Xeon).", "RPBE relaxation of a bulk crystal, in VASP, 2 runs (2 atoms): 20 to 30 s each on 16 vCPUs (AMD EPYC).", "RPBE bands of a bulk crystal, in VASP (2 atoms): 160 s on 16 vCPUs (AMD EPYC).", "PBEsol bands with spin–orbit coupling of a bulk crystal, in VASP (2 atoms): 772 s on 16 vCPUs (AMD EPYC).", "PBEsol relaxation of a wire, in VASP, 2 runs (54 atoms): 2,340 to 3,062 s each on 32 vCPUs (AMD EPYC).", "r²SCAN relaxation of a wire, in VASP, 2 runs (54 atoms): 2,775 to 6,391 s each on 32 vCPUs (AMD EPYC).", "single point or bands in VASP, with no result as it passed its time limit: 60,004 s on 32 vCPUs (AMD EPYC).", "single point or bands in VASP, with no result: 51,842 s on 32 vCPUs (Intel Xeon).", "r²SCAN single point of a wire, in VASP, 3 runs (54 atoms): 1,809 to 18,035 s each on 32 vCPUs (AMD EPYC, Intel Xeon).", "r²SCAN bands of a wire, in VASP (54 atoms): 8,430 s on 32 vCPUs (AMD EPYC).", "r²SCAN single point of a bulk crystal, in VASP (2 atoms): 26 s on 16 vCPUs (AMD EPYC).", "PBEsol bands of a wire, in VASP, 2 runs (54 atoms): 3,503 to 4,641 s each on 32 vCPUs (Intel Xeon).", "PBEsol single point of a wire, in VASP, 4 runs (54 atoms): 1,639 to 4,524 s each on 32 vCPUs (AMD EPYC, Intel Xeon).", "PBEsol single point of a bulk crystal, in VASP (2 atoms): 10 s on 16 vCPUs (AMD EPYC).", "RPBE bands of a wire, in VASP (54 atoms): 3,513 s on 32 vCPUs (Intel Xeon).", "RPBE single point of a wire, in VASP (54 atoms): 1,678 s on 32 vCPUs (AMD EPYC).", "RPBE single point of a bulk crystal, in VASP (2 atoms): 18 s on 16 vCPUs (AMD EPYC)."]}